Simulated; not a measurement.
{"step": "AlH3Br* → AlH3* + Br*", "face": "Al₃Ti(110)", "about": "Part of a network of reactions for the thermal atomic layer deposition of Al3Ti on itself. The slab was cut from the crystal at rev-vdW-DF2's lattice (a = 3.833, c = 8.610 Å), and is 8.1 Å thick, with its lowest 57% of atoms held and Al outermost. In rev-vdW-DF2 it had the lowest surface energy of 23 endings of 9 low-index faces that aren't polar, each in its smallest cell, at chemical potentials midway between those of the film's equilibria with its two neighbouring solids. In rev-vdW-DF2's tests of this slab with Cl, CO and an adatom, a finer k-mesh than the energies' moved an energy of adsorption by up to 0.03 eV (1.9%), a wider cell (where the site was the same) by 0.007 eV (0.5%), and more held layers by 0.07 eV (4.5%), where the percentages are of those energies' mean size.", "method": "Plane-wave PAW DFT in our DFT code. rev-vdW-DF2 made the structures and vibrations, from starts that learned potentials proposed, and r²SCAN+rVV10, optB88-vdW and RPBE are single points on those structures. optB88-vdW is close kin to rev-vdW-DF2, so their agreement shows little, and RPBE has no dispersion, so it binds large fragments too weakly. A star marks what is adsorbed. Each fragment is alone in its cell on a clean face, where a film that grows is crowded and rough. Energies are electronic, with no zero-point energy unless they say so. The slab is Al66Ti18, with its lowest 48 atoms held, in a cell of 1.40 nm² by 25 Å, with a dipole correction. Its k-mesh is 2×2 shifted for structures and 3×3 shifted for energies, which are extrapolated from a Gaussian smearing of 0.2 eV. Each energy had a search for lower electronic states. rev-vdW-DF2's also tested for a magnet, and the other methods have spin only where it found one. Wavenumbers are with the slab held still, so by the reduced mass the stretch of a bond to one of its atoms is too low, by up to about half where that atom is much the lighter. Reactants and products are each at their lowest found, and apart, from runs that aren't among those timed here. Atoms count as bonded within 1.22 times the sum of their covalent radii plus 0.1 Å, and hollows of different stacking aren't told apart.", "search": "The learned potential PET-MAD began 18 scans and 40 guesses with the bonds half made, and refined the lowest, which it also tried at 24 other places. Another learned potential climbed from 32 copies of the lowest tops. DFT tried 3 of the lowest paths, and a lower one may exist. Moves between sites and conformers are taken to be faster than the step. One calculator jumped between all these structures, which is the likely cause of any warning on its trajectory's energy.", "known_errors": ["Against 15 barriers of small molecules on Ru, Rh, Ir and NiAl, derived from measurements (three are those of functionals that match molecular beams, one of them RPBE), the mean absolute error was 0.41 eV (46% of the mean size) in rev-vdW-DF2, 0.50 (55%) in r²SCAN+rVV10, 0.35 (39%) in optB88-vdW and 0.16 (18%) in RPBE. On average rev-vdW-DF2 put the 7 from the gas 0.56 eV (77%) too low, the 5 splittings on the surface 0.29 eV (31%) too low and the 3 recombinations 0.28 eV (22%) too high. In rev-vdW-DF2, 29 differences between them of over 0.2 eV (0.87 on average) were 58% off, and 86% had the right sign. So rev-vdW-DF2 missed our pass mark (0.2 eV and 25%, with differences under 50% off and 85% right in sign). RPBE met it. Trends between faces are barely tested. No measured case had a halogen, a precursor or a large ligand, or was on Mo or a silicide.", "In all 26 whole reactions that were checked against tabulated enthalpies (of metal halides, carbonyls and RuO₄), all four methods put the way from the gaseous precursor to the film too far uphill, by a mean 1.6 to 1.9 eV a molecule (47% to 57% of the mean size). Their spread doesn't show this error, and how it's shared among the steps is unknown.", "A random 162 steps were searched again on PET-MAD alone, about three times as hard and from another seed. In rev-vdW-DF2 its top was over 0.1 eV lower (about 14% of a typical barrier) in 24, and that much higher in 11. Only 10 of the lower ones were converged saddles that lead to the products, and those were at most 0.5 eV lower.", "As a test of the program alone, VASP made r²SCAN+rVV10 single points on the same structures for 1099 steps of smaller fragments without spin. Its barriers differed from our DFT code's by a mean 0.004 eV (0.6% of their mean size), and by at most 0.03."], "outcome": "The top is a saddle that was converged on DFT's forces, with a negative curvature along its mode. DFT relaxations from its two sides gave the structures before and after it. Those could stop at 0.05 eV/Å, so either may be a shelf and no true minimum.", "top_above_the_reactants_eV": {"rev-vdW-DF2": 0.33, "r²SCAN+rVV10": 0.39, "optB88-vdW": 0.3, "RPBE": 0.3, "range": "0.09 eV, 27% of their mean size (0.09 eV without RPBE)"}, "reaction_energy_eV": {"rev-vdW-DF2": 0.09, "r²SCAN+rVV10": 0.12, "optB88-vdW": 0.05, "RPBE": 0.02, "range": "0.10 eV, of values near zero (0.07 eV without RPBE)", "signs": "too near zero to tell"}, "rates": {"about": "By transition-state theory, at kT/h over the highest in free energy of the top and the two sides, with no tunnelling, diffusion or count of equivalent paths. Where two fragments meet, a constant is per site, and is to be multiplied by both coverages. The adsorbate's atoms vibrate harmonically on a rigid slab, with imaginary modes and those under 50 cm⁻¹ raised to that, which understates the entropy of what is loosely bound.", "°C": [200, 300, 400], "forward": {"rev-vdW-DF2_zero_point_change_to_the_top_eV": -0.02, "rev-vdW-DF2_prefactor_over_the_top_at_300_°C_per_s": "6.8e+12", "log10_rate_constant_per_s": {"rev-vdW-DF2": [9.5, 10.1, 10.6], "r²SCAN+rVV10": [8.8, 9.6, 10.1], "optB88-vdW": [9.8, 10.4, 10.8], "RPBE": [9.8, 10.4, 10.8], "range": [1.0, 0.8, 0.7], "range_without_RPBE": [1.0, 0.8, 0.7]}}, "backward": {"rev-vdW-DF2_zero_point_change_to_the_top_eV": -0.03, "rev-vdW-DF2_prefactor_over_the_top_at_300_°C_per_s": "4.2e+12", "log10_rate_constant_per_s": {"rev-vdW-DF2": [10.4, 10.8, 11.1], "r²SCAN+rVV10": [10.0, 10.5, 10.8], "optB88-vdW": [10.2, 10.6, 11.0], "RPBE": [9.8, 10.3, 10.7], "range": [0.6, 0.5, 0.4], "range_without_RPBE": [0.4, 0.3, 0.3]}}}, "in_rev-vdW-DF2": {"apart": {"AlH3Br*": "Al to 2 Al and 1 Ti; H to 1 Al (×2); H to 1 Al and 1 Ti", "AlH3*": "Al to 2 Al and 1 Ti; H to 1 Al (×2)", "Br*": "Br to 2 Al"}, "along_the_path": {"before": {"eV_against_the_top_on_the_structures_mesh": -0.17, "parting_Al1–Br2_Å": 2.51, "bonded": "Al to 4 Al and 1 Ti; Br to 1 Al; H to 1 Al (×3)"}, "top": {"eV_against_the_top_on_the_structures_mesh": 0.0, "parting_Al1–Br2_Å": 2.77, "bonded": "Al to 4 Al and 1 Ti; Br to 1 Al; H to 1 Al (×2)"}, "after": {"eV_against_the_top_on_the_structures_mesh": -0.28, "parting_Al1–Br2_Å": 3.8, "bonded": "Al to 2 Al and 1 Ti; Br to 2 Al; H to 1 Al (×2)"}}, "at_the_top": {"bonds_to_the_slab_Å": {"Al1–Al(s)": [2.69, 2.71, 2.91, 3.06], "Al1–Ti(s)": [2.79], "Br2–Al(s)": [2.48], "H4–Al(s)": [1.78], "H5–Al(s)": [1.71]}, "own_bonds_Å": {"Al1–Br2": 2.77, "Al1–H3": 1.63, "Al1–H4": 1.8, "Al1–H5": 1.84}, "bader_charge_e": -1.66, "bader_charges_e": {"Al1": 1.48, "Br2": -0.78, "H3": -0.7, "H4": -0.82, "H5": -0.83}, "work_function_eV": {"clean": 4.3, "with_it": 4.67}, "d_band_centre_of_the_bonded_atoms_when_clean_eV": 1.23, "largest_move_of_a_slab_atom_Å": 0.18, "wavenumbers_cm-1": "171i 45 65 135 186 240 249 508 628 725 973 1056 1196 1389 1647", "structure_Å": "Al1 0.00 0.00 1.41; Br2 1.88 -1.73 2.49; H3 -1.06 -0.97 2.20; H4 1.25 1.24 1.79; H5 -1.09 1.45 1.70; Ti(s) 0.14 -0.21 -1.37; Al(s) -1.22 -2.25 0.02; Al(s) 1.53 1.84 0.14; Al(s) 1.53 -2.30 0.11; Al(s) -1.28 1.96 0.08"}}, "run_times": ["a search for a fragment's poses with the learned potential PET-MAD (89 atoms): 292 s on 16 vCPUs (Intel Xeon).", "a search for a step's saddles with the learned potential PET-MAD (89 atoms): 546 s on 16 vCPUs (AMD EPYC).", "rev-vdW-DF2 search for a saddle and its ends in our DFT code, with the learned potential PET-MAD choosing the steps, 2 runs (89 atoms): 378 to 424 s each on 16 vCPUs (AMD EPYC, Intel Xeon).", "rev-vdW-DF2 relaxation of a slab in our DFT code (84 atoms): 22 s on 16 vCPUs (AMD EPYC).", "rev-vdW-DF2 single point on a slab in our DFT code, with a search for lower electronic states, 3 runs (84 to 89 atoms): 16 to 228 s each on 16 vCPUs (AMD EPYC).", "r²SCAN+rVV10 single point on a slab in our DFT code, with a search for lower electronic states, 2 runs (84 to 89 atoms): 87 to 90 s each on 16 vCPUs (AMD EPYC).", "optB88-vdW single point on a slab in our DFT code, with a search for lower electronic states, 2 runs (84 to 89 atoms): 23 to 52 s each on 16 vCPUs (AMD EPYC, Intel Xeon).", "RPBE single point on a slab in our DFT code, with a search for lower electronic states, 2 runs (84 to 89 atoms): 21 to 25 s each on 16 vCPUs (AMD EPYC).", "searches for saddles and their ends with a learned potential, and not DFT (89 atoms): 6 s on one shared H100.", "rev-vdW-DF2 force constants of an adsorbate by finite differences in our DFT code (89 atoms): 711 s on 16 vCPUs (Intel Xeon)."]}